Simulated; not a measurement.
{"material": "amorphous Sn₅₀In₂₅Zn₂₅ oxide", "family": "amorphous oxide semiconductors", "design": {"base": "Sn", "second": "Zn", "second_percent": 25, "third": "In", "third_percent": 25, "fourth": null, "fourth_percent": 0}, "nominal_atomic_percent": {"In": 9.52, "O": 61.9, "Sn": 19.05, "Zn": 9.52}, "method": "One cell of this glass, which learned potentials quenched from the melt and DFT then relaxed. One cell's values scatter about the glass's. Springs kept the hot anions from pairing. So fast a quench leaves more disorder than a real glass has, and the composition may really crystallise or unmix. VASP then calculated the cells in r²SCAN+rVV10 at one k-point, without spin. A cell counts as relaxed if no force is over 0.15 eV/Å. A learned potential proposes how the ions follow a strain or a field, and directions in which it slides are pinned. That can leave one cell's modulus a fifth too high. The moduli are Voigt's averages, an upper bound. Neighbours are counted within 1.32 times the cation's usual distance to its three nearest anions, and their means are over the cations. The mean bond length averages each kind of bond's median. The formation energy is from the elements' crystals and molecules, whose runs had their own cutoff and k-meshes, with no correction. The electrons' responses are plain r²SCAN's. ε∞ is from our DFT code, by perturbation theory on a 3×3×3 mesh, with the cells as VASP had relaxed them. The ions' part of κ is VASP's, with Born charges from a finite field at one k-point. The spectrum is VASP's, of independent electrons on a 3×3×3 mesh, with the empty bands raised by HSE06's shift. Tauc's line is fitted where α is 30,000 to 200,000 per cm, and no gap is given where it ends well below the cells' lowest transitions. The index is at 633 nm, from our DFT code's ε∞, with that spectrum's dispersion.", "check_against_measurements": {"summary": "Against measurements on dense films and bulk glasses of oxides and oxynitrides, this method's mean error, and its root-mean-square error in a change, were: density 1% low and 5% (45 cases); Young's modulus 18% low and 21% (29 cases); index 1% high and 3% (34 cases); dielectric constant κ 3% low and 37% (76 cases); Tauc gap 13% low and 23% (31 cases, and 1 with no value). Over amorphous materials of all sorts, they were 1% high and 2% for 50 bond lengths, and 1% high and 13% for 53 coordination numbers. No formation energy or thermal conductivity was compared. Those cases had ε∞ from VASP's finite field at one k-point, so the index and κ with our DFT code's ε∞ haven't been compared with measurements.", "properties": {"density": {"bar": "met", "least_change_taken_as_resolved": "12%"}, "Young's modulus": {"bar": "missed, with an error in a change of 21% (23% among films), against a bar of 11% and 64% for predicting no change", "least_change_taken_as_resolved": "26%"}, "refractive index": {"bar": "missed, with an error in a change of 4.1% among films, against a bar of 3.5% and 19% for predicting no change", "least_change_taken_as_resolved": "7%"}, "dielectric constant κ": {"bar": "missed, with an error in a change of 37% (45% among films), against a bar of 15% and 90% for predicting no change", "least_change_taken_as_resolved": "57%"}, "mean bond length": {"bar": "missed, with an error in a change of 2.7% among films, against a bar of 2% and 22% for predicting no change", "least_change_taken_as_resolved": "4%"}, "mean coordination number": {"bar": "missed, with an error in a change of 13% (15% among films), against a bar of 10% and 69% for predicting no change", "least_change_taken_as_resolved": "17%"}}}, "atoms_in_the_cell": {"In": 8, "O": 60, "Sn": 19, "Zn": 10}, "density_g_per_cm3": 6.485, "youngs_modulus_gpa": 100.617, "mean_coordination": 5.676, "mean_bond_length_angstrom": 2.084, "formation_energy_ev_per_atom": -1.706, "static_dielectric_constant": 16.322, "refractive_index": 2.155, "bulk_modulus_gpa": 106.079, "shear_modulus_gpa": 37.49, "electronic_dielectric_constant": 4.384, "hse06_gap_between_levels_at_gamma_ev": 2.119, "failures": [], "structure_from_the_learned_potential": {"cubic_cell_side_angstrom": 10.728, "positions_angstrom": {"In": [[2.583, 3.722, 8.934], [6.883, 10.439, 1.134], [2.523, 3.471, 3.112], [5.52, 8.5, 3.656], [5.491, 5.313, 4.623], [5.681, 6.218, 0.874], [5.514, 3.686, 7.682], [4.604, 0.695, 8.457]], "O": [[3.866, 4.867, 1.35], [2.933, 10.438, 7.315], [1.994, 8.281, 5.326], [0.653, 8.362, 7.77], [4.249, 2.165, 7.012], [3.236, 1.897, 9.857], [3.631, 4.833, 7.367], [6.408, 4.238, 0.924], [5.072, 9.673, 1.956], [9.281, 6.252, 5.702], [0.22, 6.09, 0.625], [9.785, 8.272, 10.314], [4.301, 9.967, 4.715], [5.665, 9.91, 7.281], [9.391, 2.069, 8.921], [7.269, 8.951, 4.626], [6.216, 6.418, 2.934], [2.524, 1.426, 4.173], [8.729, 0.771, 0.384], [7.571, 7.943, 7.651], [2.168, 5.822, 9.623], [0.994, 3.417, 4.74], [0.231, 0.975, 6.416], [8.162, 6.234, 0.952], [1.639, 5.377, 2.67], [9.33, 2.461, 4.264], [9.258, 3.593, 6.704], [10.455, 0.116, 3.237], [1.728, 8.155, 0.143], [10.343, 7.914, 3.308], [0.587, 0.141, 9.733], [1.065, 3.703, 7.571], [9.978, 6.006, 8.635], [3.422, 2.245, 1.723], [4.323, 7.756, 7.88], [8.933, 10.423, 7.842], [8.858, 3.219, 1.216], [7.012, 3.909, 3.89], [4.113, 7.271, 0.088], [4.634, 4.228, 9.59], [9.639, 5.07, 3.051], [9.697, 9.273, 5.596], [2.483, 10.641, 1.399], [3.107, 7.634, 2.44], [8.24, 4.284, 9.396], [7.515, 1.047, 5.961], [0.812, 3.346, 10.278], [7.808, 0.522, 2.947], [8.308, 8.92, 1.889], [0.732, 2.356, 2.004], [3.497, 4.77, 4.483], [5.221, 1.736, 3.917], [4.423, 7.237, 4.993], [1.032, 5.911, 5.38], [6.328, 6.727, 9.657], [4.639, 9.845, 9.888], [6.44, 2.09, 8.728], [6.437, 5.015, 6.425], [6.167, 1.685, 0.636], [7.317, 9.593, 9.991]], "Sn": [[9.111, 1.534, 7.007], [2.527, 6.682, 4.118], [3.78, 8.904, 6.334], [0.554, 1.415, 4.49], [4.729, 3.124, 0.545], [0.627, 7.228, 9.432], [7.755, 2.505, 10.254], [3.482, 9.113, 0.651], [7.162, 1.904, 4.213], [10.135, 3.971, 8.633], [0.071, 7.675, 5.897], [2.405, 6.273, 0.974], [6.0, 8.563, 8.814], [7.859, 4.687, 2.245], [1.613, 1.434, 0.349], [9.977, 4.459, 4.954], [9.669, 7.427, 1.522], [9.008, 9.475, 3.713], [9.315, 10.164, 9.746]], "Zn": [[4.012, 6.165, 8.82], [7.707, 6.353, 6.74], [7.597, 9.579, 6.492], [2.222, 4.401, 6.128], [8.186, 6.232, 9.605], [10.727, 4.165, 1.308], [1.087, 10.429, 7.787], [3.851, 0.554, 2.86], [9.501, 1.52, 2.128], [4.085, 1.139, 5.439]]}}, "structure_relaxed_by_dft": {"cubic_cell_side_angstrom": 10.703, "positions_angstrom": {"In": [[2.584, 3.701, 8.904], [6.857, 10.413, 1.132], [2.534, 3.458, 3.102], [5.518, 8.466, 3.644], [5.479, 5.305, 4.626], [5.671, 6.192, 0.858], [5.526, 3.681, 7.671], [4.59, 0.693, 8.447]], "O": [[3.841, 4.832, 1.348], [2.918, 10.428, 7.287], [1.987, 8.286, 5.287], [0.67, 8.341, 7.74], [4.238, 2.174, 7.015], [3.227, 1.87, 9.836], [3.648, 4.826, 7.336], [6.384, 4.21, 0.932], [5.055, 9.636, 1.951], [9.256, 6.258, 5.665], [0.207, 6.068, 0.61], [9.758, 8.238, 10.29], [4.309, 9.955, 4.685], [5.649, 9.899, 7.258], [9.381, 2.076, 8.909], [7.261, 8.885, 4.627], [6.196, 6.399, 2.92], [2.516, 1.417, 4.175], [8.71, 0.764, 0.385], [7.571, 7.938, 7.653], [2.157, 5.797, 9.589], [0.989, 3.421, 4.72], [0.241, 0.994, 6.396], [8.127, 6.224, 0.946], [1.621, 5.364, 2.657], [9.296, 2.462, 4.254], [9.236, 3.6, 6.689], [10.426, 0.109, 3.22], [1.715, 8.136, 0.143], [10.338, 7.898, 3.311], [0.583, 0.13, 9.723], [1.061, 3.696, 7.552], [9.955, 6.005, 8.581], [3.417, 2.209, 1.725], [4.292, 7.755, 7.854], [8.937, 10.403, 7.829], [8.834, 3.208, 1.221], [6.995, 3.911, 3.888], [4.098, 7.245, 0.091], [4.63, 4.195, 9.57], [9.614, 5.079, 3.039], [9.686, 9.287, 5.587], [2.44, 10.591, 1.408], [3.102, 7.61, 2.428], [8.216, 4.292, 9.384], [7.501, 1.034, 5.952], [0.824, 3.327, 10.266], [7.769, 0.51, 2.952], [8.292, 8.893, 1.884], [0.727, 2.341, 2.021], [3.494, 4.762, 4.457], [5.205, 1.764, 3.922], [4.411, 7.218, 4.986], [1.04, 5.905, 5.381], [6.287, 6.694, 9.608], [4.615, 9.817, 9.873], [6.458, 2.072, 8.693], [6.45, 4.996, 6.407], [6.155, 1.668, 0.622], [7.293, 9.559, 9.973]], "Sn": [[9.097, 1.539, 6.995], [2.515, 6.665, 4.104], [3.76, 8.895, 6.305], [0.544, 1.425, 4.461], [4.712, 3.093, 0.545], [0.628, 7.212, 9.402], [7.745, 2.506, 10.231], [3.462, 9.083, 0.66], [7.145, 1.907, 4.212], [10.11, 3.975, 8.615], [0.072, 7.675, 5.869], [2.394, 6.245, 0.961], [5.977, 8.543, 8.79], [7.836, 4.678, 2.241], [1.602, 1.421, 0.356], [9.958, 4.467, 4.942], [9.647, 7.396, 1.529], [8.982, 9.453, 3.708], [9.29, 10.122, 9.73]], "Zn": [[4.004, 6.155, 8.784], [7.697, 6.355, 6.727], [7.572, 9.575, 6.48], [2.233, 4.381, 6.11], [8.168, 6.251, 9.562], [0.008, 4.151, 1.322], [1.069, 10.416, 7.765], [3.832, 0.516, 2.881], [9.468, 1.501, 2.115], [4.062, 1.154, 5.441]]}}, "run_times": ["r²SCAN response to a field in our DFT code, 4 runs (97 to 102 atoms): 27 to 37 s each on one H100."]}